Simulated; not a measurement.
{"property": "migration barrier of a dopant or an impurity", "host": "HfSiO4", "host_structure": "zircon-type", "guest": "Ar", "defect": "interstitial Ar", "charge": 0, "unpaired_electrons": 0, "choice_of_charge": "Only this charge was tried. It needn't be the stable one at a given Fermi level.", "definition": "The highest point of the lowest path that was found on which the guest can travel without end in at least one direction, counted from the defect's lowest form (a form is a relaxed local minimum), at a fixed charge and spin. As for diffusion in equilibrium, the path needn't pass through that form, though a guest that starts there has to get out of it first. The guest may take a host atom's site while that atom stays beside it (within 3.3 Å for the lowest form, unless the path has a lower one, and about 4.7 Å on the way, or 0.3 Å more in the larger cell). It leaves out the energy to form the defect, and any trapping at others.", "method": "Plane-wave PAW DFT in our DFT code, on the host's r²SCAN lattice, with the supercell fixed and all atoms free. Forms were relaxed from many starts and joined by climbing-image elastic bands, in r²SCAN at 420 eV, in 96 sites with one mean-value k-point. The search then went on from its low forms and hops in 324 sites with the Γ point. In all it took 54 relaxations and 27 bands in r²SCAN. r²SCAN's barrier is from single points on the deciding structures, at 520 eV with one mean-value k-point. HSE06's adds to each of those the change from r²SCAN to HSE06 in the 96-site cell, where both relaxed the forms and the bands. HSE06 had no search of its own. The barrier has no spin polarisation. Single points at 420 eV, with the searches' k-points, then tested the lowest form and the highest saddle against r²SCAN's triplet and, if that lay under 2.5 eV above, against a start with opposite spins. Warnings about magnetism can come from those. There is no zero-point, thermal, spin–orbit or added dispersion term.", "known_errors": "Against measured barriers of interstitials, r²SCAN missed 13 in covalent semiconductors, mostly silicon, by 0.11 eV on average (at worst 0.75 too low); 5 of H, Li and He in TiO₂, SnO₂ and In₂O₃ by 0.42 eV on average (at worst 1.15 too low); and 10 loosely measured ones, most in nitrides, by 0.43 eV on average (at worst 1.15 too low). HSE06 did about as well. None was of a halogen or in HfO₂, ZrO₂ or Al₂O₃, and a measured barrier can include trapping or be along a harder direction. The search can miss a lower form or path. A second one, with other random starts and twice the effort, moved 3 of 97 barriers by over 0.1 eV. VASP, on the same structures, came within 0.02 eV of 18 r²SCAN barriers of closed-shell defects in hosts with a gap, on average, and 0.11 at worst.", "migration_barrier_eV": {"r2SCAN": 0.02, "HSE06": 0.02}, "r2SCAN_barrier_is_for_travel": "along [0 0 1]", "directions": {"about": "These are r²SCAN's as relaxed, and those by extent count from form A. Directions and planes are in the conventional cell, and stand for their equivalents, which together may span more dimensions than one path does. All but the lowest had a lighter search, and so are upper bounds.", "r2SCAN_barriers_by_extent_of_travel_eV": {"along [0 0 1]": 0.02, "in all three dimensions": 2.84}}, "path": {"about": "Structures and energies here are r²SCAN's as relaxed, before the final single points, and energies count from form A. A letter stands for all of a form's copies by symmetry, and a hop may be taken either way. Up to five of the lowest forms are listed, with those on the path. Other atoms than those named may lie well off their sites.", "forms": {"A": {"r2SCAN_energy_eV": 0.0, "is": "Ar between the sites. Nearest to the guest are 5 O at 2.30 to 2.47 Å, 2 Hf at 2.52 to 2.59 Å, 2 Si at 2.60 to 2.78 Å and 2 O at 2.72 to 2.85 Å."}}, "hops": [{"hop": 1, "between": ["A", "A"], "largest_moves": "Ar by 0.7 Å", "r2SCAN_energies_along_it_eV": [0.0, 0.0, 0.0, 0.0, 0.0]}, {"hop": 2, "between": ["A", "A"], "largest_moves": "Ar by 0.9 Å", "r2SCAN_energies_along_it_eV": [0.0, 0.01, 0.02, 0.02, 0.0], "is_the_highest": true}], "a_sequence_of_hops_that_repeats": [1, 2], "at_the_highest_saddle": "Nearest to the guest are 4 O at 2.34 to 2.36 Å, 1 Hf at 2.50 Å, 1 Si at 2.56 Å, 2 O at 2.61 Å, 2 Hf at 2.84 Å and at least 2 Si at 2.86 Å."}, "r2SCAN_as_relaxed_by_sites_in_the_supercell_eV": {"96": 0.01, "324": 0.02, "96, for the larger cell's form and saddle": 0.01}, "structures": {"about": "The cells are the host's r²SCAN ones. The atoms are those within 4.5 Å of the guest, in Å from it, as r²SCAN relaxed them. The saddle needn't lie beside the lowest form.", "space_group": "I4_1/amd (141)", "conventional_cell_ang": [[6.582, 0.0, 0.0], [0.0, 6.582, 0.0], [0.0, 0.0, 5.971]], "supercell_ang": [[-9.872, 9.872, 8.957], [9.872, -9.872, 8.957], [9.872, 9.872, -8.957]], "lowest_form": ["Ar 0.00 0.00 0.00", "O -0.72 -2.08 0.68", "O -0.61 2.25 0.00", "O 2.13 -0.34 -0.95", "O -1.90 -0.46 -1.49", "O 1.86 0.52 1.53", "Hf 1.71 1.80 -0.43", "Hf 1.71 -1.63 1.08", "Si -1.88 -1.74 -0.43", "O -1.68 0.55 2.07", "Si -1.77 1.86 1.07", "O 0.38 1.68 -2.27", "Si 1.72 -1.55 -1.93", "Hf -1.75 1.78 -1.91", "O 1.60 -2.75 -0.82", "O 0.40 -1.50 -2.90", "O 0.38 -1.52 2.90", "O -2.97 1.72 -0.01", "Hf -1.74 -1.62 2.54", "O -3.05 -1.59 0.67", "Si 1.66 1.73 2.57", "O 1.64 2.95 1.48", "O -1.85 -2.87 -1.57", "O 0.39 1.72 3.59", "O 2.82 1.84 -2.35", "Hf -1.72 -1.57 -3.39", "Si 1.57 1.73 -3.39", "O 3.73 -1.64 0.70", "O 3.73 1.80 -0.03", "O -1.83 2.98 2.23", "O -1.70 0.51 -3.79", "O 1.62 3.83 -0.84", "O 1.61 -3.66 1.49", "O 2.81 -1.62 2.99"], "highest_saddle": ["Ar 0.00 0.00 0.00", "O 0.44 2.24 -0.49", "O -2.24 -0.44 0.49", "O 0.58 -2.00 -1.10", "O 2.00 -0.58 1.10", "Hf -1.77 1.77 0.00", "Si 1.81 -1.81 0.00", "O -1.73 0.46 -1.89", "O -0.46 1.73 1.90", "Hf -1.74 -1.67 -1.50", "Hf 1.67 1.74 1.50", "Si 1.63 1.80 -1.50", "Si -1.80 -1.63 1.50", "O 1.55 0.48 -2.47", "O -0.48 -1.55 2.47", "O 2.83 1.67 -0.40", "O -1.67 -2.83 0.40", "O 2.95 -1.71 -1.12", "O 1.71 -2.95 1.12", "O -0.46 -1.61 -3.35", "O 1.61 0.46 3.35", "Hf 1.65 -1.66 -2.96", "Hf 1.66 -1.65 2.96", "Si -1.70 1.67 -2.98", "Si -1.67 1.70 2.98", "O -1.76 2.90 -1.92", "O -2.90 1.76 1.92", "O -3.79 1.72 -0.41", "O -1.72 3.79 0.41", "O -3.80 -1.71 -1.13", "O 1.71 3.80 1.13", "O 1.76 2.92 -2.66", "O -2.92 -1.76 2.66", "O -0.46 1.69 -4.03", "O -1.69 0.46 4.03"]}, "warnings_in_any_run_including_those_set_aside": {"cutoff_below_recommended": "The cutoff of 420 eV is below the recommended 510 eV.", "changed_orbitals": "An atom's p, d or f electrons moved to other orbitals or atoms between two SCF runs.", "barrier_in_doubt": "The path is highest at an end point, so it has no barrier, to the accuracy of force_tolerance.", "neb_end_point": "The last end point is at least 0.004 eV higher than another geometry on the same side of the energy maximum, so the barrier from this end point is underestimated."}, "run_times": ["a first look at one charge, with several r²SCAN relaxations side by side, in our DFT code (97 atoms): 265 s on 16 vCPUs (AMD EPYC).", "a stretch of the search, which is many r²SCAN relaxations and elastic bands, in our DFT code, 2 runs (97 to 325 atoms): 3,243 to 5,085 s each on 16 vCPUs (AMD EPYC).", "r²SCAN single point, in our DFT code, 2 runs (97 atoms): 25 to 26 s each on 16 vCPUs (AMD EPYC).", "r²SCAN single point, at the higher cutoff and on the finer mesh, in our DFT code, 3 runs (325 atoms): 139 to 147 s each on 16 vCPUs (AMD EPYC).", "relaxations in r²SCAN and then in HSE06, in our DFT code (97 atoms): 118 s on 16 vCPUs (AMD EPYC).", "elastic bands in r²SCAN and then in HSE06, with their ends' relaxations, in our DFT code, 2 runs (97 atoms): 394 to 453 s each on 16 vCPUs (AMD EPYC).", "HSE06 single point, in our DFT code (97 atoms): 91 s on 16 vCPUs (AMD EPYC).", "r²SCAN single points that test a closed shell against spin-polarised states, in our DFT code, 3 runs (97 to 325 atoms): 52 to 332 s each on 16 vCPUs (AMD EPYC)."]}